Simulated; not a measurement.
{"formula": "Sb2Se2S", "space_group": "R-3m", "property": "Seebeck coefficient against doping and temperature", "of": {"carriers": "electrons"}, "method": {"name": "Boltzmann equation at a constant relaxation time, on r²SCAN's bands with spin–orbit coupling and without rVV10", "program": "The DFT code and BoltzTraP2 26.3.1", "known_error": "In our tests on six undoped semimetals at 300 K, it had the wrong sign in four, and missed the measured coefficients by 9 to 177 μV/K. In later tests with the DFT code on ScAs and WSi₂, whose bands overlap by over 1 eV, it had the right signs, and missed their small coefficients by up to 7 μV/K. In our tests on 18 doped crystals with gaps under 1 eV in r²SCAN, it missed 76 measured coefficients by 24 μV/K in the median, and nine in ten by under 100. Our checks add no k-points between the lines that a note describes, so a value can occasionally be off by several times what they show, above all where many bands cross near an edge, as in a supercell."}, "notes": ["Each mass is that of one parabolic band with as many electrons and the same conductivity or Seebeck coefficient. Those are of the electrons alone, and count the undoped crystal's own among them.", "The values without an axis are for grains of all orientations side by side.", "While one sign of carrier conducts, the coefficient depends on how the relaxation time changes with energy, and not on its length. The second set of values has scattering in proportion to the density of states, which in doped crystals missed measurements by more, nearly always falling short, and sometimes had the wrong sign.", "Doping only moves the Fermi level in the static crystal's bands, which is crude at 10²¹ per cm³. Phonon drag and polarons are left out, and whether the crystal can be so doped or so heated isn't calculated.", "The remaining notes are on the crystal's structure and ground state.", "With spin–orbit coupling a gap in r²SCAN+rVV10 is usually too narrow, so it needn't be nearer the real one than the gap without."], "caution": "Some of these results are doubtful; see the notes after them.", "structure": {"cell": {"a": 3.984, "c": 28.56}, "sites": [["Sb", "6c", 0, 0, 0.395], ["Se", "6c", 0, 0, 0.2169], ["S", "3a", 0, 0, 0]], "relaxed_in": "r²SCAN+rVV10", "starting_structure": "a calculated one from the Alexandria database"}, "values": {"net_doping_per_cm3": [1e+18, 1e+19, 1e+20, 1e+21], "seebeck_coefficient_microvolt_per_K": {"300 K": [-162, -98, -50, null], "600 K": [-39, -159, -96, null], "900 K": [13, -82, -138, null]}, "seebeck_coefficient_with_scattering_by_density_of_states_microvolt_per_K": {"300 K": [-71, -23, 0, null], "600 K": [-44, -49, -10, null], "900 K": [-40, -47, -24, null]}, "seebeck_coefficient_by_axis_microvolt_per_K": {"a": {"300 K": [-181, -106, -53, null], "600 K": [-69, -174, -100, null], "900 K": [-22, -111, -142, null]}, "c": {"300 K": [null, -67, -24, null], "600 K": [49, -90, -53, null], "900 K": [142, 52, -106, null]}}, "conductivity_over_relaxation_time_1e18_per_ohm_m_s": {"300 K": [0.24, 1.5, 9.1, null], "600 K": [0.68, 1.4, 8.7, null], "900 K": [1.9, 2.1, 8.2, null]}, "conductivity_over_relaxation_time_by_axis_1e18_per_ohm_m_s": {"a": {"300 K": [0.25, 1.7, 12, null], "600 K": [0.76, 1.7, 12, null], "900 K": [2.2, 2.6, 11, null]}, "c": {"300 K": [0.21, 0.89, 2.7, null], "600 K": [0.52, 0.76, 2.5, null], "900 K": [1.2, 1.1, 2.4, null]}}, "undoped_seebeck_coefficient_microvolt_per_K": {"300 K": -21, "600 K": 3, "900 K": 25}, "undoped_seebeck_coefficient_with_scattering_by_density_of_states_microvolt_per_K": {"300 K": -41, "600 K": -37, "900 K": -39}, "undoped_seebeck_coefficient_by_axis_microvolt_per_K": {"a": {"300 K": -52, "600 K": -26, "900 K": -9}, "c": {"300 K": null, "600 K": 84, "900 K": 151}}, "undoped_conductivity_over_relaxation_time_1e18_per_ohm_m_s": {"300 K": 0.14, "600 K": 0.66, "900 K": 1.9}, "undoped_conductivity_over_relaxation_time_by_axis_1e18_per_ohm_m_s": {"a": {"300 K": 0.13, "600 K": 0.73, "900 K": 2.2}, "c": {"300 K": null, "600 K": 0.53, "900 K": 1.2}}, "undoped_carriers_of_each_sign_per_cm3": {"300 K": 3.4e+17, "600 K": 2.6e+18, "900 K": 9.8e+18}, "fermi_level_above_the_conduction_band_bottom_eV": {"300 K": [0.03, 0.13, 0.33, null], "600 K": [0.01, 0.09, 0.31, null], "900 K": [0.03, 0.07, 0.27, null]}, "conductivity_mass_in_electron_masses": {"300 K": [0.14, 0.19, 0.31, null], "600 K": [0.2, 0.22, 0.33, null], "900 K": [0.26, 0.27, 0.35, null]}, "seebeck_mass_in_electron_masses": {"300 K": [0.11, 0.16, 0.36, null], "600 K": [0.17, 0.2, 0.37, null], "900 K": [0.26, 0.28, 0.41, null]}, "highest_power_factor_over_relaxation_time_1e10_W_per_m_K2_s": {"300 K": 2.4, "600 K": 9.0, "900 K": 26}, "doping_at_that_power_factor_per_cm3": {"300 K": 2e+20, "600 K": 4e+20, "900 K": 4e+20}, "seebeck_coefficient_at_that_power_factor_microvolt_per_K": {"300 K": -43, "600 K": -62, "900 K": -102}, "with_a_coefficient_of_at_least_100_microvolt_per_K": {"highest_power_factor_over_relaxation_time_1e10_W_per_m_K2_s": {"300 K": 1.4, "600 K": 7.7}, "doping_at_that_power_factor_per_cm3": {"300 K": 9e+18, "600 K": 9e+19}, "seebeck_coefficient_at_that_power_factor_microvolt_per_K": {"300 K": -100, "600 K": -100}}, "gap_of_these_bands_eV": 0.03}, "ground_state": {"method": "r²SCAN+rVV10", "program": "dft", "energy_above_hull_meV_per_atom": 24, "magnetic_order": "none"}, "notes_on_the_results": {"notes": ["The undoped crystal's own electrons and holes change the coefficient by 10 μV/K or more up to 10¹⁸ per cm³ at 300 K, up to 10¹⁹ at 600 K and up to 10¹⁹ at 900 K, and the second set's often at heavier doping and lower temperature too. Those values, of which some even have their sign reversed, hang on the gap, and on giving electrons and holes the same relaxation time. r²SCAN usually makes a gap too narrow. HSE06 gives these bands a gap of 0.18 eV.", "The bands have a gap of 0.03 eV, against a gap of 0.14 eV without spin–orbit coupling. A narrow gap or an overlap can change much with the method, and these results with it.", "Within 0.3 eV of their bottom, the conduction bands have minima at Γ (one valley).", "The sums count the calculated bands' states within 1.2 eV of the band edges, with BoltzTraP2's limit on the Fermi function's argument (fd._FD_XMAX) set to 60. For the second set, our script finds the mean squared velocity at each energy in bins of 0.005 meV, on up to eight randomly shifted k-meshes.", "BoltzTraP2 interpolated the bands from 550 k-points that symmetry leaves distinct, and misses further points near the edges by about 1 meV. The crystal's lattice planes lie up to 9.5 Å apart, so each k-point near a band edge was put on a line of 16 across the zone, at right angles to those planes. As a check, the sums were repeated with lines of half as many, and with a Fourier series that is smoother from one line to the next, and on a coarser mesh of the interpolated bands, each time with other random shifts. That changes the given tables of Seebeck coefficients and conductivities by 5% or less, with a coefficient's size taken as at least 86 μV/K and at most 500. Any that it changes by over 5%, or doesn't give, is null, as is an axis's coefficient wherever its conductivity is. So is any mass or power factor that rests on one, or itself changes by over 10%, or whose best doping isn't settled.", "The undoped values hang on the gap, and the coefficient above all on the assumption that electrons and holes have the same relaxation time. At 600 and 900 K the two sets disagree even in its sign, so the bands alone don't settle it.", "A Seebeck coefficient is also null where the Fermi level would lie over 0.5 eV beyond the gap, which wasn't calculated.", "The highest power factor is sought among the dopings of 10¹⁷ to 10²¹ per cm³ that give the coefficient the carriers' own sign, and leave the Fermi level within 0.5 eV of the gap. At 600 and 900 K it is still rising at one of those limits. At 300 and 600 K its coefficient is under 100 μV/K in size, so the carriers' own conduction of heat would leave a poor thermoelectric.", "The remaining notes are on the crystal's structure and ground state.", "Learned potentials relaxed some other structures of this formula and put them higher, and DFT didn't calculate them, so one may still be lower.", "In r²SCAN+rVV10, a gap as narrow as this crystal's is often half the real one, or less."]}, "run_times": {"this_property": ["r²SCAN single point, 2 runs (5 atoms): 4 s (100 k-points) and 23 s (392 k-points) on 4 vCPUs.", "r²SCAN single point with band energies, 3 runs (5 atoms, 242 k-points): from 4 s (bands at 3 k-points) to 11 s (bands at 104 k-points) on 4 vCPUs (Intel Xeon), summing to 24 s.", "r²SCAN+SOC single point with band energies, 2 runs (5 atoms, 169 k-points): 9 s (bands at 48 k-points) and 10 s (bands at 59 k-points) on 16 vCPUs (AMD EPYC).", "r²SCAN+SOC single point with band energies, 4 runs (5 atoms, 169 k-points): from 11 s (bands at 3 k-points) to 2.2 min (bands at 235 k-points) on 4 vCPUs, summing to 4.7 min.", "BoltzTraP2, band interpolation and Boltzmann transport, 4 runs (5 atoms, 5 bands): from 25 s to 48 s (both of those: 550 irreducible k-points) on 4 vCPUs (Intel Xeon), summing to 2.4 min.", "BoltzTraP2, band interpolation and search for valleys (5 atoms, 5 bands, 85 irreducible k-points): 9 s on 4 vCPUs (AMD EPYC).", "Together these used 37 vCPU-minutes."]}}